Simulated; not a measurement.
{"formula": "TaNb2Mo", "space_group": "I4/mmm", "property": "plasma frequency and Fermi velocity", "method": {"name": "r²SCAN", "program": "The DFT code and BoltzTraP2 26.3.1", "known_error": "In our tests on 28 metals, its plasma frequencies missed the measured ones by 13% in the median and were mostly too high, most of all in the magnets Fe and FeSn, at 1.7 and 2.6 times the measured."}, "notes": ["BoltzTraP2 interpolated the bands from 6875 irreducible k-points. The sums over the Fermi surface are at 300 K, without spin–orbit coupling. The plasma frequency is Drude's, unscreened. All electrons are taken to have one mean free path λ, which isn't calculated. Correlations that make electrons heavier are left out."], "values": {"plasma_frequency_eV": 7.43, "rms_fermi_velocity_1e5_m_per_s": 5.78, "resistivity_times_mean_free_path_1e-16_ohm_m2": 5.72, "lowest_plasma_frequency_eV": 6.87, "highest_plasma_frequency_eV": 7.69, "resistivity_times_mean_free_path_along_best_axis_1e-16_ohm_m2": 5.31, "resistivity_times_mean_free_path_along_worst_axis_1e-16_ohm_m2": 6.78}, "structure": {"cell": {"a": 4.588, "c": 13.17}, "sites": [["Ta", "4e", 0, 0, 0.1293], ["Nb", "4c", 0, 0.5, 0], ["Nb", "4e", 0, 0, 0.3698], ["Mo", "4d", 0, 0.5, 0.25]], "relaxed_in": "r²SCAN", "starting_structure": "a calculated one from the Alexandria database"}, "ground_state": {"method": "r²SCAN", "program": "dft", "energy_above_hull_meV_per_atom": 21, "magnetic_order": "none"}, "notes_on_the_results": {"notes": ["The plasma frequency is 7.69 eV in the ab plane and 6.87 along c, with a root mean square of 7.43. On their own k-mesh, these sums have 1.09 states per eV and atom at the Fermi level.", "The resistivity times λ is 5.31 × 10⁻¹⁶ Ω m² in the ab plane and 6.78 along c, with a harmonic mean of 5.72."]}, "run_times": {"this_property": ["r²SCAN single point with band energies, 2 runs (8 atoms, 288 k-points): 16 s (bands at 60 k-points) and 22 s (bands at 153 k-points) on 4 vCPUs (Intel Xeon).", "r²SCAN single point with band energies, 14 runs (8 atoms, 288 k-points): from 6 s (bands at 320 k-points) to 36 s (bands at 1,375 k-points) on 16 vCPUs, summing to 3.8 min.", "BoltzTraP2, band interpolation and Boltzmann transport, 5 runs (8 atoms): from 11 s (9 bands, 60 irreducible k-points) to 48 s (10 bands, 2,326 irreducible k-points) on 4 vCPUs (AMD EPYC), summing to 1.7 min.", "BoltzTraP2, band interpolation and Boltzmann transport (8 atoms, 10 bands, 6,875 irreducible k-points): 4.2 min on 32 vCPUs (AMD EPYC).", "Together these used 3.4 vCPU-hours."]}}